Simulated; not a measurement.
{"formula": "Sn3GeTe4", "space_group": "R3m", "property": "Seebeck coefficient against doping and temperature", "of": {"carriers": "electrons"}, "method": {"name": "Boltzmann equation at a constant relaxation time, on HSE06's bands with spin–orbit coupling, as our own script fitted them to its levels and r²SCAN's", "program": "The DFT code and BoltzTraP2 26.3.1", "known_error": "In our tests on five undoped semimetals at 300 K, it had the wrong sign in two, and missed the measured coefficients by 8 to 79 μV/K, while it gave another, Fe₂VAl, a false gap of about 1 eV. In later tests with the DFT code on ScAs and WSi₂, whose bands overlap by over 1 eV, it had the right signs, and missed their small coefficients by up to 7 μV/K. In our tests on 16 doped crystals with gaps under 1 eV in r²SCAN, it missed 66 measured coefficients by 20 μV/K in the median, and nine in ten by under 70."}, "notes": ["BoltzTraP2 interpolated the bands from 239 k-points that symmetry leaves distinct, and misses further points near the edges by about 9 meV.", "The undoped values hang on the gap, and the coefficient above all on the assumption that electrons and holes have the same relaxation time. At 300 K they hold only for a perfect crystal, since a real one's defects can outnumber so few carriers.", "Each mass is that of one parabolic band with as many electrons and the same conductivity or Seebeck coefficient. Those are of the electrons alone, and count the undoped crystal's own among them.", "The values without an axis are for grains of all orientations side by side.", "While one sign of carrier conducts, the coefficient depends on how the relaxation time changes with energy, and not on its length. The second set of values has scattering in proportion to the density of states, which in doped crystals missed measurements by more, nearly always falling short, and sometimes had the wrong sign.", "Doping only moves the Fermi level in the static crystal's bands, which is crude at 10²¹ per cm³. Phonon drag and polarons are left out, and whether the crystal can be so doped or so heated isn't calculated.", "The remaining notes are on the crystal's structure and ground state.", "The ground state's two gaps alone don't show whether spin–orbit coupling has inverted the bands.", "With spin–orbit coupling a gap in r²SCAN+rVV10 is usually too narrow, unless the bands are inverted, so it needn't be nearer the real one than the gap without."], "caution": "Some of these results are doubtful; see the notes after them.", "structure": {"cell": {"a": 8.819, "c": 11.111}, "sites": [["Sn", "9b", 0.1669, 0.8331, 0], ["Ge", "3a", 0, 0, 0.6442], ["Te", "3a", 0, 0, 0.1822], ["Te", "9b", 0.1613, 0.8387, 0.518]], "relaxed_in": "r²SCAN+rVV10", "starting_structure": "an ordered model of a disordered alloy, made by putting other elements into a structure from the Materials Project or the Crystallography Open Database and relaxing it with the learned potential PET-OMat"}, "values": {"net_doping_per_cm3": [1e+18, 1e+19, 1e+20, 1e+21], "seebeck_coefficient_microvolt_per_K": {"300 K": [-261, -131, -81, -45], "600 K": [-29, -240, -150, -91], "900 K": [80, -102, -215, -132]}, "seebeck_coefficient_with_scattering_by_density_of_states_microvolt_per_K": {"300 K": [-174, -33, -9, -1], "600 K": [41, -87, -20, -6], "900 K": [79, 18, -41, -18]}, "seebeck_coefficient_by_axis_microvolt_per_K": {"a": {"300 K": [-273, -142, -81, -48], "600 K": [-57, -253, -151, -95], "900 K": [92, -104, -220, -137]}, "c": {"300 K": [-248, -116, -81, -40], "600 K": [3, -222, -147, -84], "900 K": [62, -99, -208, -125]}}, "conductivity_over_relaxation_time_1e18_per_ohm_m_s": {"300 K": [0.17, 1.3, 8.3, 54], "600 K": [0.38, 1.1, 7.8, 55], "900 K": [1.5, 1.6, 7.2, 54]}, "conductivity_over_relaxation_time_by_axis_1e18_per_ohm_m_s": {"a": {"300 K": [0.13, 1.1, 7.8, 52], "600 K": [0.3, 0.96, 7.3, 52], "900 K": [1.4, 1.4, 6.7, 52]}, "c": {"300 K": [0.24, 1.8, 9.4, 59], "600 K": [0.53, 1.4, 8.9, 59], "900 K": [1.9, 1.9, 8.2, 58]}}, "undoped_seebeck_coefficient_microvolt_per_K": {"300 K": 70, "600 K": 90, "900 K": 101}, "undoped_seebeck_coefficient_with_scattering_by_density_of_states_microvolt_per_K": {"300 K": 73, "600 K": 102, "900 K": 85}, "undoped_seebeck_coefficient_by_axis_microvolt_per_K": {"a": {"300 K": 28, "600 K": 72, "900 K": 115}, "c": {"300 K": 107, "600 K": 109, "900 K": 81}}, "undoped_conductivity_over_relaxation_time_1e18_per_ohm_m_s": {"300 K": 0.025, "600 K": 0.39, "900 K": 1.6}, "undoped_conductivity_over_relaxation_time_by_axis_1e18_per_ohm_m_s": {"a": {"300 K": 0.017, "600 K": 0.3, "900 K": 1.4}, "c": {"300 K": 0.039, "600 K": 0.56, "900 K": 1.9}}, "undoped_carriers_of_each_sign_per_cm3": {"300 K": 6e+16, "600 K": 1.2e+18, "900 K": 6.6e+18}, "fermi_level_above_the_conduction_band_bottom_eV": {"300 K": [-0.01, 0.08, 0.22, 0.47], "600 K": [-0.07, 0.02, 0.19, 0.45], "900 K": [-0.1, -0.05, 0.14, 0.43]}, "conductivity_mass_in_electron_masses": {"300 K": [0.17, 0.21, 0.34, 0.52], "600 K": [0.25, 0.27, 0.36, 0.52], "900 K": [0.34, 0.34, 0.4, 0.52]}, "seebeck_mass_in_electron_masses": {"300 K": [0.17, 0.23, 0.61, 1.5], "600 K": [0.32, 0.38, 0.66, 1.6], "900 K": [0.59, 0.61, 0.83, 1.7]}, "highest_power_factor_over_relaxation_time_1e10_W_per_m_K2_s": {"300 K": 11, "600 K": 45, "900 K": 95}, "doping_at_that_power_factor_per_cm3": {"300 K": 1e+21, "600 K": 1e+21, "900 K": 1e+21}, "seebeck_coefficient_at_that_power_factor_microvolt_per_K": {"300 K": -45, "600 K": -91, "900 K": -132}, "with_a_coefficient_of_at_least_100_microvolt_per_K": {"highest_power_factor_over_relaxation_time_1e10_W_per_m_K2_s": {"300 K": 3.1, "600 K": 29}, "doping_at_that_power_factor_per_cm3": {"300 K": 3e+19, "600 K": 5e+20}, "seebeck_coefficient_at_that_power_factor_microvolt_per_K": {"300 K": -100, "600 K": -100}}, "gap_of_these_bands_eV": 0.17}, "ground_state": {"method": "r²SCAN+rVV10", "program": "dft", "energy_above_hull_meV_per_atom": 19, "magnetic_order": "none"}, "notes_on_the_results": {"notes": ["The bands are r²SCAN's, corrected by a fit to HSE06's own levels at 36 k-points. Near the edges the fit misses a point that is left out of it by about 5 meV, on average.", "The bands have a gap of 0.17 eV, against a gap of 0.10 eV in r²SCAN with spin–orbit coupling.", "Within 0.3 eV of their bottom, the conduction bands have minima at the zone-boundary point k = (0, 0, 1.5) (one valley). Here k is in the reciprocal axes of the conventional cell. Valleys with a barrier of under 15 meV between them count as one.", "The undoped crystal's own electrons and holes change the coefficient by 10 μV/K or more up to 10¹⁹ per cm³ at 600 K and up to 10¹⁹ at 900 K, and the second set's often at heavier doping and lower temperature too. Those values, of which some even have their sign reversed, hang on the gap, and on giving electrons and holes the same relaxation time.", "The highest power factor is sought among the dopings of 10¹⁷ to 10²¹ per cm³ that give the coefficient the carriers' own sign, and leave the Fermi level within 0.5 eV of the gap. At 300, 600 and 900 K it is still rising at one of those limits. At 300 and 600 K its coefficient is under 100 μV/K in size, so the carriers' own conduction of heat would leave a poor thermoelectric.", "The remaining notes are on the crystal's structure and ground state.", "In r²SCAN+rVV10, a gap as narrow as this crystal's is often half the real one, or less."]}, "run_times": {"this_property": ["r²SCAN single point, 2 runs (8 atoms): 5 s (50 k-points) and 26 s (175 k-points) on 4 vCPUs.", "r²SCAN single point with band energies, 2 runs (8 atoms, 108 k-points): 7 s (bands at 3 k-points) and 17 s (bands at 70 k-points) on 4 vCPUs (Intel Xeon).", "r²SCAN single point with band energies (8 atoms, 108 k-points, bands at 40 k-points): 6 s on 16 vCPUs (AMD EPYC).", "r²SCAN+SOC single point with band energies, 6 runs (8 atoms, 108 k-points): from 14 s (bands at 6 k-points) to 52 s (bands at 93 k-points) on 16 vCPUs, summing to 3.0 min.", "Gaussian-process model of a hybrid's correction to the bands, 3 runs: 2 s each on 4 vCPUs (AMD EPYC), summing to 6 s.", "HSE06+SOC single point with band energies, 3 runs (8 atoms, 3×3×3 k-mesh, light settings): from 2.0 min (bands at 9 k-points) to 3.7 min (bands at 12 k-points) on 16 vCPUs (AMD EPYC), summing to 8.7 min.", "BoltzTraP2, band interpolation and Boltzmann transport (8 atoms, 24 bands, 239 irreducible k-points): 18 s on 4 vCPUs (AMD EPYC).", "BoltzTraP2, band interpolation and search for valleys (8 atoms, 24 bands, 239 irreducible k-points): 14 s on 4 vCPUs (AMD EPYC).", "Together these used 3.2 vCPU-hours."]}}